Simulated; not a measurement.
{"formula": "Mg2IrPt", "space_group": "P4/mmm", "property": "plasma frequency and Fermi velocity", "method": {"name": "r²SCAN", "program": "The DFT code and BoltzTraP2 26.3.1", "known_error": "In our tests on 28 metals, its plasma frequencies missed the measured ones by 13% in the median and were mostly too high, most of all in the magnets Fe and FeSn, at 1.7 and 2.6 times the measured."}, "notes": ["BoltzTraP2 interpolated the bands from 756 irreducible k-points. The sums over the Fermi surface are at 300 K, without spin–orbit coupling. The plasma frequency is Drude's, unscreened. All electrons are taken to have one mean free path λ, which isn't calculated. Correlations that make electrons heavier are left out."], "values": {"plasma_frequency_eV": 6.42, "rms_fermi_velocity_1e5_m_per_s": 9.21, "resistivity_times_mean_free_path_1e-16_ohm_m2": 11.6, "lowest_plasma_frequency_eV": 5.37, "highest_plasma_frequency_eV": 6.89, "resistivity_times_mean_free_path_along_best_axis_1e-16_ohm_m2": 10.4, "resistivity_times_mean_free_path_along_worst_axis_1e-16_ohm_m2": 14.9}, "structure": {"cell": {"a": 4.312, "c": 3.231}, "sites": [["Mg", "2e", 0, 0.5, 0.5], ["Ir", "1a", 0, 0, 0], ["Pt", "1c", 0.5, 0.5, 0]], "relaxed_in": "r²SCAN", "starting_structure": "a calculated one from the Alexandria database"}, "ground_state": {"method": "r²SCAN", "program": "dft", "energy_above_hull_meV_per_atom": 31, "magnetic_order": "none"}, "notes_on_the_results": {"notes": ["The plasma frequency is 6.89 eV in the ab plane and 5.37 along c, with a root mean square of 6.42. On their own k-mesh, these sums have 0.28 states per eV and atom at the Fermi level.", "The resistivity times λ is 10.4 × 10⁻¹⁶ Ω m² in the ab plane and 14.9 along c, with a harmonic mean of 11.6."]}, "run_times": {"this_property": ["r²SCAN single point with band energies, 5 runs (4 atoms, 768 k-points): from 7 s (bands at 125 k-points) to 10 s (bands at 756 k-points) on 4 vCPUs (AMD EPYC), summing to 42 s.", "BoltzTraP2, band interpolation and Boltzmann transport, 3 runs (4 atoms, 5 bands): from 10 s (125 irreducible k-points) to 12 s (756 irreducible k-points) on 4 vCPUs, summing to 33 s.", "Together these used 5.0 vCPU-minutes."]}}